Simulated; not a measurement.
{"formula": "MgB2", "space_group": "P6/mmm", "property": "relaxed structure and ground state", "method": {"name": "PBE+D3", "program": "dft", "in_general": "The crystal is relaxed with density functional theory in a plane-wave PAW code, using PBE+D3, with spin. That is PBE, a GGA functional, with the D3(BJ) correction for dispersion forces. DFT starts from a learned potential's guess (PET-MAD or PET-OMat) where that lies near the starting structure, and from the starting structure too where the guess goes far. A few collinear magnetic orders are tried wherever a moment survives, and the relaxation keeps the starting symmetry unless such an order lowers it. All this is at 0 K, for perfectly ordered crystals, without zero-point energy, spin–orbit coupling or a Hubbard U."}, "values": {"volume_Å3_per_atom": 9.3, "density_g_per_cm3": 2.73, "formation_energy_eV_per_atom": -0.184, "band_gap_eV": 0.0, "magnetic_order": "none"}, "structure": {"cell": {"a": 3.047, "c": 3.469}, "sites": [["Mg", "1a", 0, 0, 0], ["B", "2d", "1/3", "2/3", 0.5]], "relaxed_in": "PBE+D3", "starting_structure": "a measured one from the Crystallography Open Database", "before_relaxation": {"space_group": "P6/mmm", "cell": {"a": 3.085, "c": 3.523}, "sites": [["Mg", "1a", 0, 0, 0], ["B", "2d", "1/3", "2/3", 0.5]]}}, "measured": ["Measured at an unlisted temperature: a = 3.085 Å and c = 3.523 Å (J. Appl. Chem. USSR, engl. trans. 44, 970, 1971; COD 1000026). The relaxed volume is 3.9% smaller."], "notes_on_the_results": {"notes": ["Relaxed MgB₂: space group P6/mmm, 3 atoms in the primitive cell, 9.30 Å³ per atom, 2.73 g/cm³", "Neighbours: Mg has 12 B at 2.47 Å and 6 Mg at 3.05 Å. B has 3 B at 1.76 Å and 6 Mg at 2.47 Å.", "Formation energy: −0.184 eV per atom, from hcp Mg (space group P6_3/mmc) and α-rhombohedral B (space group R-3m).", "Magnetism: no moments survive from a start with parallel spins.", "Band gap (PBE+D3): none, so it is a metal. The density of states at the Fermi level, averaged over about 0.1 eV, is 0.23 per eV per atom."]}, "run_times": {"this_calculation": ["PBE+D3 single point, 3 runs (3 atoms): from 1 s (1,440 k-points, light settings) to 2 s (1,440 k-points, spin-polarised, light settings) on 4 vCPUs (Intel Xeon), summing to 5 s.", "PBE+D3 relaxation, 2 runs (3 atoms): 2 s (1,584 k-points, 4 steps) and 17 s (9,196 k-points, 5 steps) on 4 vCPUs (Intel Xeon).", "PBE+D3 single point with band energies (3 atoms, 1,859 k-points, bands at 538 k-points): 2 s on 4 vCPUs (Intel Xeon).", "s-dftd3, D3 dispersion energies at several volumes (3 atoms): 1 s on 4 vCPUs (AMD EPYC).", "Together these used 1.8 vCPU-minutes."]}}